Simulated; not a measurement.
{"title": "The residual resistivity of amorphous W65O35", "composition, at.%": {"W": 65.0, "O": 35.0}, "series": ["The residual resistivity of amorphous W–O"], "method": "The Kubo–Greenwood formula, summed by our own script on the levels and velocities of plane-wave PAW DFT in VASP 6.6.1, in r²SCAN, PBEsol and LDA, all on structures that PBEsol relaxed at 520 eV on 2×2×2 k-points. Each method has one self-consistent run on each cell, on 8 other inequivalent k-points, at 400 eV, with a Gaussian smearing of 0.1 eV and the PBE PAW datasets O and W. The runs have no spin, and no moments were tried. A periodic cell conducts perfectly by itself, so each one's conductivity, as a mean over directions, was summed with an added scattering rate η of 0.1 to 0.5 eV (a Lorentzian's half width), and fitted to 1/(ρ + aη) + cη. The result is the cells' mean ρ, and the extrapolation is our own. The atoms are at rest, so it leaves out phonons, as well as grain boundaries, surfaces, spin–orbit coupling and localisation beyond the cell.", "structures found by": "Three glasses of 140 atoms in a cube were quenched on the learned potential PET-MAD-XS, which has no spin, with every mass set to 40 u. Each random packing was held at 4200 K for 4 ps, cooled to 1260 K at a fixed volume, in 20 ps, and then further at zero pressure. The learned potential PET-MAD relaxed its atoms, and PBEsol then relaxed those and its volume. That is a far faster quench than any real one, and a deposited film may be less dense, differently ordered, partly crystalline or of several phases.", "our tests": "We haven't tested the size of the glass's cell, or the speed of its quench.", "lab check": "This method missed its lab check on glasses. r²SCAN (or PBEsol, for one with moments) was off by a factor of 1.5 on average, where our limit for passing is 1.35, against the measured resistivities of 14 amorphous alloys of transition metals with Si, Al or N. It was too low for 12 of them, and sevenfold too low for the richest in Si. It also put two of Ti with Si in the wrong order, among three pairs that differ only in composition. All were of two elements, only one had N, and none had Cu, Ru, Rh, Ir, B, C, O or two transition metals.", "doubts": ["Some of these results are doubtful; see the notes after them."], "results": {"r²SCAN": {"the residual resistivity, in µΩ·cm": 257, "the same from each cell alone, µΩ·cm": [270, 254, 246], "the same from η of 0.2 to 0.6 eV, µΩ·cm": 253, "states at the Fermi level, per eV and atom": 0.43}, "PBEsol": {"the residual resistivity, in µΩ·cm": 237, "the same from each cell alone, µΩ·cm": [251, 236, 224], "the same from η of 0.2 to 0.6 eV, µΩ·cm": 234, "states at the Fermi level, per eV and atom": 0.47}, "LDA": {"the residual resistivity, in µΩ·cm": 234, "the same from each cell alone, µΩ·cm": [247, 233, 221], "the same from η of 0.2 to 0.6 eV, µΩ·cm": 231, "states at the Fermi level, per eV and atom": 0.47}}, "the methods' range, as % of their mean": 9, "each element's rough share of the states at the Fermi level within the atoms' spheres, in r²SCAN, %": {"W": 93, "O": 7}, "the relaxed cells, in PBEsol": {"density, g/cm³": 15.5, "shortest and typical distance from an atom of the first element to the nearest of the second, Å": {"O–O": [2.26, 2.47], "O–W": [1.77, 2.0], "W–W": [2.46, 2.6]}}, "the first cell": {"vectors, Å": [[12.418, 0.0, 0.0], [0.0, 12.418, 0.0], [0.0, 0.0, 12.418]], "atoms, Å": [["O", 10.65, 0.8, 7.18], ["O", 9.59, 8.07, 9.75], ["O", 4.77, 1.63, 7.16], ["O", 9.11, 4.04, 7.98], ["O", 6.77, 2.63, 7.48], ["O", 9.43, 9.77, 11.65], ["O", 5.17, 12.12, 5.79], ["O", 10.48, 10.44, 3.35], ["O", 1.24, 7.72, 12.27], ["O", 8.85, 9.45, 6.25], ["O", 2.1, 4.34, 12.04], ["O", 7.93, 10.28, 8.65], ["O", 9.84, 5.68, 10.73], ["O", 11.53, 7.85, 3.99], ["O", 7.78, 0.59, 5.79], ["O", 11.36, 1.21, 0.7], ["O", 7.83, 4.31, 5.6], ["O", 0.98, 4.64, 9.74], ["O", 2.44, 7.59, 7.66], ["O", 12.15, 7.06, 10.41], ["O", 0.26, 3.01, 1.79], ["O", 8.84, 6.6, 6.83], ["O", 11.9, 7.76, 7.83], ["O", 7.29, 7.68, 9.34], ["O", 9.83, 11.97, 10.37], ["O", 10.14, 11.62, 5.4], ["O", 9.06, 8.15, 4.07], ["O", 10.72, 3.34, 10.6], ["O", 5.86, 4.88, 8.69], ["O", 6.3, 6.7, 6.39], ["O", 10.3, 3.1, 5.73], ["O", 11.69, 7.08, 1.51], ["O", 12.38, 9.91, 0.99], ["O", 11.94, 9.64, 6.15], ["O", 11.29, 5.09, 2.9], ["O", 3.39, 4.92, 8.27], ["O", 0.46, 12.03, 11.48], ["O", 2.71, 6.33, 10.31], ["O", 11.32, 5.48, 6.51], ["O", 10.36, 11.27, 0.91], ["O", 11.7, 1.11, 9.66], ["O", 0.03, 3.34, 7.22], ["O", 0.71, 2.36, 11.56], ["O", 11.96, 9.74, 10.69], ["O", 4.71, 7.41, 8.54], ["O", 6.73, 12.12, 7.86], ["O", 12.01, 5.01, 12.18], ["O", 9.46, 5.74, 4.53], ["O", 10.79, 10.27, 8.44], ["W", 1.71, 3.72, 8.25], ["W", 7.93, 4.84, 3.59], ["W", 1.61, 0.47, 5.55], ["W", 11.46, 3.13, 0.03], ["W", 1.55, 10.35, 10.44], ["W", 9.73, 1.21, 5.12], ["W", 5.25, 7.06, 4.64], ["W", 1.33, 7.05, 1.84], ["W", 7.97, 9.31, 10.38], ["W", 3.44, 3.3, 2.92], ["W", 2.46, 3.18, 5.36], ["W", 7.35, 7.74, 2.99], ["W", 0.13, 1.44, 7.79], ["W", 9.59, 4.92, 6.43], ["W", 11.55, 11.45, 6.94], ["W", 5.56, 8.21, 10.21], ["W", 4.52, 10.66, 1.71], ["W", 7.8, 7.8, 5.72], ["W", 6.7, 0.55, 1.48], ["W", 1.35, 1.09, 10.19], ["W", 11.84, 11.5, 9.61], ["W", 2.21, 12.14, 0.27], ["W", 4.52, 5.79, 9.88], ["W", 5.88, 1.32, 8.9], ["W", 2.43, 2.44, 0.25], ["W", 10.43, 6.32, 0.14], ["W", 8.75, 11.64, 12.16], ["W", 12.24, 9.46, 2.92], ["W", 3.65, 11.99, 9.71], ["W", 7.22, 10.53, 6.54], ["W", 0.77, 4.47, 3.29], ["W", 0.95, 7.39, 4.48], ["W", 6.28, 3.9, 10.53], ["W", 6.35, 8.46, 0.28], ["W", 9.84, 1.59, 10.49], ["W", 6.67, 12.21, 4.18], ["W", 6.3, 11.04, 11.63], ["W", 2.82, 8.97, 3.36], ["W", 11.09, 1.87, 2.69], ["W", 0.68, 5.04, 5.79], ["W", 3.99, 2.47, 10.29], ["W", 11.71, 12.1, 4.05], ["W", 8.99, 8.56, 0.73], ["W", 1.85, 11.49, 2.87], ["W", 4.53, 0.55, 12.03], ["W", 4.78, 3.61, 7.53], ["W", 8.62, 10.16, 4.3], ["W", 5.75, 10.66, 8.96], ["W", 12.24, 11.9, 1.27], ["W", 1.57, 11.41, 8.05], ["W", 1.41, 1.64, 2.89], ["W", 5.5, 5.85, 12.3], ["W", 3.96, 10.06, 11.49], ["W", 5.96, 2.6, 3.16], ["W", 1.24, 10.32, 5.2], ["W", 2.95, 5.87, 3.89], ["W", 7.94, 6.1, 0.97], ["W", 2.91, 1.46, 7.83], ["W", 4.98, 4.37, 5.04], ["W", 3.27, 8.51, 5.88], ["W", 9.26, 1.73, 0.59], ["W", 7.18, 2.45, 5.47], ["W", 1.01, 8.97, 7.34], ["W", 5.48, 5.24, 2.52], ["W", 11.37, 8.4, 9.44], ["W", 7.18, 10.27, 1.97], ["W", 3.83, 10.96, 6.98], ["W", 5.65, 8.53, 7.04], ["W", 3.37, 9.07, 8.77], ["W", 3.05, 5.23, 1.09], ["W", 1.97, 9.46, 0.89], ["W", 10.13, 6.82, 2.89], ["W", 9.85, 4.25, 1.87], ["W", 12.15, 2.41, 5.1], ["W", 4.42, 7.68, 1.86], ["W", 9.29, 11.96, 2.45], ["W", 4.91, 3.09, 0.5], ["W", 5.78, 9.57, 4.3], ["W", 7.05, 1.5, 11.48], ["W", 8.49, 2.14, 3.05], ["W", 4.42, 1.5, 5.14], ["W", 8.91, 4.03, 11.39], ["W", 2.94, 5.85, 6.5], ["W", 7.98, 12.21, 9.47], ["W", 3.31, 7.54, 11.85], ["W", 4.05, 0.77, 2.29], ["W", 1.07, 5.86, 11.28], ["W", 8.13, 2.72, 9.09], ["W", 7.27, 3.56, 1.02], ["W", 3.89, 11.34, 4.34], ["W", 8.19, 6.7, 10.88]]}, "notes_on_the_results": {"doubts": ["Its elements have begun to part, on the scale of the whole cell, so the value may depend on the cell's size.", "A relaxation stopped early, with forces of up to 0.15 eV/Å and pressures of up to 0.1 GPa."]}, "run_times": ["melting and quenching, on the learned potential PET-MAD-XS, 3 runs (140 atoms): 1,886 to 1,944 s each on 4 vCPUs (AMD EPYC).", "relaxations with the learned potential PET-MAD, and not DFT, 3 runs (140 atoms): 33 to 39 s each on 4 vCPUs (Intel Xeon).", "PBEsol relaxation, in VASP, 9 runs (140 atoms): 438 to 3,071 s each on 32 vCPUs (AMD EPYC, Intel Xeon).", "r²SCAN single point with optical matrix elements, in VASP, 3 runs (140 atoms): 837 to 1,428 s each on 32 vCPUs (AMD EPYC).", "PBEsol single point with optical matrix elements, in VASP, 3 runs (140 atoms): 556 to 790 s each on 32 vCPUs (AMD EPYC, Intel Xeon).", "LDA single point with optical matrix elements, in VASP, 3 runs (140 atoms): 515 to 813 s each on 32 vCPUs (AMD EPYC, Intel Xeon)."]}